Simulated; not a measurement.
{"material": "TiGe₂ on AlGaN₂(10-10)", "family": "contacts to nitride semiconductors", "design": {"semiconductor": "AlGaN2", "face": "(10-10)", "contact": "TiGe2"}, "name": "TiGe₂ on AlGaN₂(10-10)", "semiconductor": "AlGaN2", "semiconductor_face": "(10-10)", "contact": "TiGe2", "contact_structure": "C54", "contact_space_group": "Fddd", "spin": "none, so any magnetic order is left out", "terminating_element": null, "segregated_element": null, "method": "Periodic cells of alternating semiconductor and contact, each with two interfaces and its own orientation of the contact, which takes the strain. The learned potential PET-MAD chose each cell's endings and arrangement. Our DFT code then relaxed all but the semiconductor's middle in r²SCAN (PAW, 480 eV). A barrier joins r²SCAN's Fermi level to the bulk's HSE06 band edges through the electrostatic potential in that middle, with spin–orbit coupling in the valence edge. It is the named face's, and the interface energy is the mean of that face's and the opposite one's. The interface energy is against the bulk semiconductor and the strained contact, whose strain energy is the learned potential's, at the chemical potentials given, which are in the middle of any range that is left free, and against the pure element for any added atoms. That with no reservoir has each cell at the potentials that favour it least, of those that the two crystals allow with the difference between the two mixed elements held as given. A relaxation has settled once its forces are under 0.12 eV/Å and the next step promises under 0.03 eV, or once they are under 0.35 eV/Å and two steps have gained under 0.03 eV.", "check_against_measurements": {"summary": "This method failed its comparison with measurements on such contacts. Against published electron barriers of 13 contacts on GaN and AlN, it was 1.16 eV off (root mean square), though studies of n-type and p-type layers differ by more than that among themselves. Within one study, the difference between two contacts was 1.00 eV off, which is worse than the 0.42 eV of predicting none. AlGaN₂, BN, most compounds and interface energies are unchecked. That comparison came before the search was made to favour stoichiometric faces, and a rerun of most of its cases was still worse than predicting none. The calculated gaps of GaN and AlN are 3.15 and 5.61 eV, against a measured 3.43 (Liu et al., MRS Proceedings) and 6.02 (Physical Review B 82, 075208, 2010). So these values are this method's, and aren't known to be a real contact's.", "properties": {}}, "notes": ["with one cell, the barrier is that of the arrangement found, and another search could give a different one", "this face is nonpolar, but the ordered crystal's two sides differ, so the barrier is one side's, and is rough, as the potential's slope in the semiconductor's middle is followed in a straight line to the face", "every interface is clean and at 0 K; the search lets the outer 3 to 4 Å of each crystal mix, which for a reactive metal can take up most or all of the contact, as that may be only 11 Å thick", "the search is short and can miss the lowest arrangement, and the barriers have no image lowering or band bending", "the k-mesh is shifted to leave out the zone's centre, so states at a band's very edge aren't sampled; a negative barrier means that the Fermi level lies in the band, and its size is rough", "VASP supplied the band edges' small steps from the k-mesh to the true extrema, and the spin–orbit shift", "the two mixed elements' chemical potentials differ as the energies of formation of AlN and GaN do, or as nearly as the contact allows", "in choosing the cells, any more or less N than a stoichiometric face has was priced at whichever end of the semiconductor's range of chemical potentials favours it least", "AlGaN₂ is an ordered crystal, which stands for the alloy with equal parts"], "electron_barrier_eV": 1.15, "hole_barrier_eV": 3.03, "hse06_band_gap_eV": 4.18, "interface_energy_J_per_m2": 0.11, "interface_energy_with_no_reservoir_J_per_m2": 0.88, "values_are": "means over the cells", "cells_without_a_result": 0, "barrier_standard_error_eV": 0.27, "barrier_standard_error_is": "from the 0.27 eV by which such a contact's cells usually scatter", "chemical_potentials_against_the_elements_eV": {"Al": -2.6, "Ga": -0.65, "N": -0.65, "Ti": -0.6, "Ge": -0.3}, "cells": [{"contact_face": "(011)", "contact_strains_percent": [2.5, 1.2], "area_angstrom2": 32.1, "formula": "Al18Ga18Ge16N38Ti11", "electron_barrier_eV": 1.15, "hole_barrier_eV": 3.03, "interface_energy_J_per_m2": 0.11, "rough_electron_barrier_at_the_opposite_face_eV": 1.63, "k_mesh": [6, 4, 1], "largest_force_eV_per_angstrom": 0.078, "relaxation_settled": true, "thickest_mixed_layer_angstrom": 0.0, "contact_atoms": 27, "contact_atoms_over_3.6_angstrom_from_the_semiconductors": 15, "structure_from_the_learned_potential": {"lattice_angstrom": [[0.0, 5.098, 0.0], [-6.291, 0.0, 0.0], [-2.161, 0.637, 39.414]], "species": ["Ti", "Ti", "Ge", "Ge", "Ge", "Ge", "Ti", "Ti", "Ga", "Ga", "N", "N", "N", "Al", "N", "Al", "N", "N", "Ga", "Ga", "Al", "Al", "N", "N", "N", "N", "Ga", "Ga", "Al", "N", "Al", "N", "Ga", "N", "Ga", "N", "Al", "N", "Al", "N", "Ga", "N", "Ga", "N", "Al", "N", "Al", "N", "Ga", "N", "Ga", "N", "Al", "N", "Al", "N", "Ga", "N", "Ga", "N", "Al", "N", "Al", "N", "Ga", "N", "Ga", "N", "Al", "Al", "N", "N", "N", "Ga", "N", "Ga", "Al", "N", "Al", "N", "N", "N", "Ti", "Ti", "Ti", "Ge", "Ge", "Ge", "Ge", "Ti", "Ti", "Ge", "Ge", "Ge", "Ge", "Ti", "Ti", "Ge", "Ge", "Ge", "Ge"], "cartesian_positions_angstrom": [[-1.307, 3.596, -17.427], [-4.449, 2.272, -17.42], [-3.414, 4.833, -16.454], [-0.257, 1.025, -16.451], [-2.304, 2.29, -15.388], [-5.499, 3.563, -15.401], [-1.361, 4.997, -14.321], [-4.492, 0.85, -14.305], [-3.414, 3.149, -13.235], [-0.195, 2.617, -13.211], [-3.086, 0.078, -13.192], [-6.247, 0.667, -13.138], [-0.007, 3.224, -11.379], [-6.27, 5.117, -11.344], [-3.157, 3.189, -11.307], [-3.123, 5.089, -11.284], [-4.709, 0.576, -10.44], [-1.552, 0.581, -10.439], [-4.733, 2.529, -10.438], [-1.573, 2.534, -10.441], [-4.717, 5.097, -8.608], [-1.565, 5.1, -8.608], [-4.728, 3.205, -8.636], [-1.572, 3.206, -8.638], [-3.143, 0.578, -7.723], [-6.288, 0.579, -7.717], [-3.148, 2.544, -7.718], [-0.003, 2.543, -7.709], [-6.29, 0.008, -5.891], [-6.292, 3.211, -5.907], [-3.144, 0.007, -5.894], [-3.146, 3.21, -5.912], [-1.573, 2.55, -4.994], [-1.573, 0.584, -4.994], [-4.718, 2.55, -4.994], [-4.718, 0.584, -4.994], [-4.718, 0.012, -3.178], [-4.718, 3.217, -3.178], [-1.573, 0.012, -3.178], [-1.573, 3.217, -3.178], [-6.291, 2.55, -2.27], [-6.291, 0.584, -2.27], [-3.145, 2.55, -2.27], [-3.145, 0.584, -2.27], [-3.145, 0.012, -0.454], [-3.145, 3.217, -0.454], [-6.291, 0.012, -0.454], [-6.291, 3.217, -0.454], [-4.718, 2.55, 0.454], [-4.718, 0.584, 0.454], [-1.573, 2.55, 0.454], [-1.573, 0.584, 0.454], [-1.573, 0.012, 2.27], [-1.573, 3.217, 2.27], [-4.718, 0.012, 2.27], [-4.718, 3.217, 2.27], [-3.145, 2.55, 3.178], [-3.145, 0.584, 3.178], [-6.291, 2.55, 3.178], [-6.291, 0.584, 3.178], [-6.291, 0.012, 4.994], [-6.291, 3.217, 4.994], [-3.145, 0.012, 4.994], [-3.145, 3.217, 4.994], [-1.568, 2.552, 5.889], [-1.565, 0.588, 5.908], [-4.723, 2.552, 5.886], [-4.727, 0.588, 5.908], [-4.741, 5.109, 7.694], [-1.547, 5.109, 7.695], [-4.736, 3.216, 7.739], [-1.556, 3.215, 7.746], [-3.145, 0.594, 8.534], [-3.15, 2.547, 8.576], [0.001, 0.58, 8.681], [-6.287, 2.548, 8.658], [-3.14, 5.151, 10.285], [-3.157, 3.237, 10.447], [-6.288, 0.07, 10.528], [-6.282, 3.227, 10.57], [-4.619, 0.689, 11.288], [-1.665, 0.648, 11.29], [-1.638, 2.56, 11.478], [-4.679, 2.615, 11.572], [-3.354, 0.248, 13.029], [-2.677, 2.832, 13.796], [-5.472, 3.953, 13.882], [-4.821, 1.501, 14.702], [-1.36, 0.468, 14.865], [-0.366, 2.902, 15.946], [-3.485, 4.226, 15.919], [-2.427, 1.64, 16.947], [-5.562, 0.338, 16.997], [-4.57, 2.889, 17.865], [-1.45, 4.219, 17.889], [-3.469, 0.365, 18.978], [-0.334, 1.677, 18.958], [-5.519, 4.181, 19.974], [-2.383, 2.939, 19.987], [-1.354, 0.34, 20.956], [-4.509, 1.691, 20.964]]}, "structure_relaxed_in_r2scan": {"lattice_angstrom": [[0.0, 5.098, 0.0], [-6.291, 0.0, 0.0], [-2.182, 0.606, 39.359]], "species": ["Ti", "Ti", "Ge", "Ge", "Ge", "Ge", "Ti", "Ti", "Ga", "Ga", "N", "N", "N", "Al", "N", "Al", "N", "N", "Ga", "Ga", "Al", "Al", "N", "N", "N", "N", "Ga", "Ga", "Al", "N", "Al", "N", "Ga", "N", "Ga", "N", "Al", "N", "Al", "N", "Ga", "N", "Ga", "N", "Al", "N", "Al", "N", "Ga", "N", "Ga", "N", "Al", "N", "Al", "N", "Ga", "N", "Ga", "N", "Al", "N", "Al", "N", "Ga", "N", "Ga", "N", "Al", "Al", "N", "N", "N", "Ga", "N", "Ga", "Al", "N", "Al", "N", "N", "N", "Ti", "Ti", "Ti", "Ge", "Ge", "Ge", "Ge", "Ti", "Ti", "Ge", "Ge", "Ge", "Ge", "Ti", "Ti", "Ge", "Ge", "Ge", "Ge"], "cartesian_positions_angstrom": [[-1.412, 3.601, -17.446], [-4.552, 2.3, -17.448], [-3.515, 4.813, -16.44], [-0.355, 1.068, -16.437], [-2.466, 2.304, -15.483], [-5.643, 3.57, -15.477], [-1.344, 4.983, -14.302], [-4.482, 0.885, -14.282], [-3.357, 3.136, -13.233], [-0.174, 2.666, -13.21], [-3.117, 0.056, -13.194], [-6.271, 0.708, -13.136], [0.011, 3.244, -11.354], [-6.27, 5.136, -11.36], [-3.141, 3.193, -11.286], [-3.122, 5.09, -11.302], [-4.704, 0.586, -10.432], [-1.55, 0.593, -10.432], [-4.722, 2.537, -10.446], [-1.556, 2.545, -10.446], [-4.713, 5.102, -8.622], [-1.561, 5.105, -8.622], [-4.719, 3.209, -8.62], [-1.564, 3.211, -8.622], [-3.138, 0.583, -7.716], [-6.284, 0.584, -7.711], [-3.141, 2.546, -7.724], [0.004, 2.546, -7.714], [-6.29, 0.008, -5.902], [-6.291, 3.212, -5.896], [-3.144, 0.008, -5.904], [-3.145, 3.21, -5.901], [-1.573, 2.55, -4.994], [-1.573, 0.584, -4.994], [-4.718, 2.55, -4.994], [-4.718, 0.584, -4.994], [-4.718, 0.012, -3.178], [-4.718, 3.217, -3.178], [-1.573, 0.012, -3.178], [-1.573, 3.217, -3.178], [-6.291, 2.55, -2.27], [-6.291, 0.584, -2.27], [-3.145, 2.55, -2.27], [-3.145, 0.584, -2.27], [-3.145, 0.012, -0.454], [-3.145, 3.217, -0.454], [-6.291, 0.012, -0.454], [-6.291, 3.217, -0.454], [-4.718, 2.55, 0.454], [-4.718, 0.584, 0.454], [-1.573, 2.55, 0.454], [-1.573, 0.584, 0.454], [-1.573, 0.012, 2.27], [-1.573, 3.217, 2.27], [-4.718, 0.012, 2.27], [-4.718, 3.217, 2.27], [-3.145, 2.55, 3.178], [-3.145, 0.584, 3.178], [-6.291, 2.55, 3.178], [-6.291, 0.584, 3.178], [-6.291, 0.012, 4.994], [-6.291, 3.217, 4.994], [-3.145, 0.012, 4.994], [-3.145, 3.217, 4.994], [-1.565, 2.552, 5.908], [-1.564, 0.589, 5.895], [-4.724, 2.551, 5.905], [-4.725, 0.589, 5.894], [-4.734, 5.113, 7.707], [-1.541, 5.114, 7.708], [-4.732, 3.218, 7.728], [-1.545, 3.217, 7.733], [-3.138, 0.598, 8.524], [-3.141, 2.545, 8.589], [0.01, 0.591, 8.66], [-6.28, 2.555, 8.697], [-3.123, 5.163, 10.304], [-3.14, 3.245, 10.398], [-6.278, 0.093, 10.542], [-6.266, 3.252, 10.561], [-4.611, 0.732, 11.252], [-1.649, 0.702, 11.255], [-1.639, 2.62, 11.5], [-4.64, 2.666, 11.566], [-3.359, 0.342, 13.015], [-2.73, 2.913, 13.757], [-5.486, 4.042, 13.872], [-4.784, 1.587, 14.716], [-1.363, 0.344, 14.87], [-0.406, 2.9, 15.909], [-3.506, 4.235, 15.938], [-2.463, 1.632, 16.88], [-5.615, 0.345, 16.944], [-4.603, 2.86, 17.854], [-1.468, 4.208, 17.879], [-3.538, 0.351, 18.924], [-0.41, 1.672, 18.929], [-5.639, 4.188, 19.9], [-2.513, 2.906, 19.906], [-1.466, 0.331, 20.915], [-4.612, 1.662, 20.931]]}}], "notes_on_the_results": {"notes": ["the search could add or remove atoms at the chemical potentials given, as if from a reservoir, and the interface energy includes what that gained; had the two crystals been their only source, with pure elements left over or the alloy's proportions shifted, the same cells would give 0.88 J/m², or less if those elements reacted in turn"]}, "run_times": ["structure search with the learned potential PET-MAD, 3 runs (101 to 160 atoms): 686 to 1,122 s each on 16 vCPUs (AMD EPYC).", "r²SCAN relaxation in our DFT code (101 atoms): 106 s on 16 vCPUs (AMD EPYC).", "r²SCAN single point in our DFT code (101 atoms): 232 s on 16 vCPUs (AMD EPYC)."]}